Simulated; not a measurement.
{"formula": "BaZr4(AsO4)6", "space_group": "R-3", "property": "band gap under pressure", "method": {"name": "r²SCAN, from cells of slightly less and more volume with the shape and atoms relaxed, at 0 K", "program": "dft", "known_error": "In our tests of r²SCAN on nine mostly stiff crystals without moments, the gap's dE/d ln V was on average 1.0 eV from the measured one and its dE/dP 7 meV per GPa, though a soft crystal's error per GPa can be many times that."}, "notes": ["The remaining notes are on the crystal's structure and ground state.", "The gap in r²SCAN is typically 20 to 30% too narrow, by our tests."], "caution": "Some of these results are doubtful; see the notes after them.", "structure": {"cell": {"a": 8.923, "c": 24.765}, "sites": [["Ba", "3a", 0, 0, 0], ["Zr", "6c", 0, 0, 0.1481], ["Zr", "6c", 0, 0, 0.3527], ["As", "18f", 0.0036, 0.2845, 0.7484], ["O", "18f", 0.0151, 0.1854, 0.0906], ["O", "18f", 0.0167, 0.8193, 0.1934], ["O", "18f", 0.0736, 0.2184, 0.3978], ["O", "18f", 0.0856, 0.2192, 0.6984]], "relaxed_in": "r²SCAN", "starting_structure": "a guess, made by putting other elements into another crystal's structure, and relaxing or resizing it with learned potentials"}, "values": {"gap_slope_with_pressure_meV_per_GPa": null, "gap_slope_with_log_volume_eV": null, "least_direct_gap_slope_with_log_volume_eV": null, "hydrostatic_bulk_modulus_GPa": 43.3}, "ground_state": {"method": "r²SCAN", "program": "dft", "energy_above_hull_meV_per_atom": 0, "band_gap_eV": 5.22, "magnetic_order": "none"}, "notes_on_the_results": {"notes": ["With 2% less and more volume (steps of 0.02 in ln V), and the shape and atoms relaxed, the pressure changes by +0.85 and −0.89 GPa, which is a bulk modulus of 43.3 GPa. Each 1% of volume changes a by 0.49% and c by 0.01%.", "The r²SCAN gap changes by +40 meV when squeezed and by −60 meV when stretched. Those make no single slope. The squeezed side alone gives a dE/d ln V of −1.99 eV and the stretched side −3.02, and neither counts as a result.", "The least direct gap changes by +53 meV when squeezed and by −65 meV when stretched. Those make no single slope. The squeezed side alone gives a dE/d ln V of −2.67 eV and the stretched side −3.25, and neither counts as a result."]}, "run_times": {"this_property": ["r²SCAN relaxation in a fixed cell, 5 runs (35 atoms, 81 k-points): from 17 s (3 steps) to 30 s (6 steps) on 16 vCPUs (AMD EPYC), summing to 2.0 min.", "r²SCAN single point with band energies, 3 runs (35 atoms, 16 k-points): from 16 s (bands at 33 k-points) to 17 s (bands at 34 k-points) on 16 vCPUs, summing to 49 s.", "Together these used 46 vCPU-minutes."]}}